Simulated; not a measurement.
{"formula": "FeBr3", "space_group": "R-3", "property": "phonon spectrum", "method": {"name": "harmonic phonons by finite displacements in r²SCAN+U+rVV10", "program": "The DFT code for the forces and phonopy 4.13 for the interpolation, with our own scripts for the force constants and sums", "known_error": "In our tests of r²SCAN on magnetic insulators, mostly with a U, the highest optical frequency at Γ, without any longitudinal shift, was typically 1% from the measured one and at worst 35% (17 crystals), and the entropy, which lacks the spins' part, up to 22% too low (4)."}, "notes": ["The force constants are from frozen waves at 4 distinct wavevectors, on a superlattice that is at least 12 Å across.", "The LO–TO splitting is from Born charges and ε∞ found by perturbation theory with PBEsol+U, on the crystal as relaxed in PBEsol+U, with a U of 3.5 eV on Fe, so the longitudinal modes and the highest frequency are less sure than the rest.", "The optical frequencies at Γ are without the shift of the longitudinal modes.", "The sums over the modes are given whether or not the crystal survives to each temperature, and leave out anharmonicity, thermal expansion and the spins' part.", "An instability between the calculated wavevectors could be missed, as could a weak one to a uniform strain.", "The Debye temperature is that of a Debye spectrum with the same mean frequency, and can lie far from the usual one, which rests on the sound waves.", "The dispersion's lines are in the reciprocal axes of the conventional cell, and run from Γ up to the wave that doubles the primitive cell. A point with * is interpolated, which is least sure for the lowest branches, and can make a real mode imaginary. At ζ = 0 the longitudinal modes have their shift for that direction.", "Wavevectors q are in the reciprocal axes of the conventional cell.", "The remaining notes are on the crystal's structure and ground state.", "In our tests on five chlorides and bromides, the gap in r²SCAN with a U was up to 1.5 eV too narrow.", "r²SCAN+U+rVV10 can choose the wrong magnetic order, or give one to a crystal that really has none."], "caution": "Some of these results are doubtful; see the notes after them.", "values": {"has_imaginary_modes": false, "highest_frequency_cm-1": 269, "optical_frequencies_at_gamma_cm-1": [65, 65, 77, 92, 95, 98, 98, 116, 116, 125, 125, 136, 136, 173, 175, 178, 183, 183, 229, 229, 255], "highest_longitudinal_frequency_at_gamma_cm-1": 265, "frequencies_at_zone_boundary_cm-1": {"q = (0, 0, 3/2)": [21, 21, 45, 66, 66, 74, 91, 94, 96, 96, 117, 117, 124, 124, 137, 137, 169, 176, 176, 181, 181, 229, 229, 269], "q = (1/2, 0, 1/2)": [36, 47, 50, 69, 75, 76, 83, 83, 91, 98, 111, 119, 122, 125, 140, 141, 166, 170, 175, 198, 214, 229, 245, 246], "q = (0, 1/2, 1)": [37, 50, 50, 70, 78, 82, 83, 84, 90, 94, 106, 120, 120, 126, 140, 141, 166, 170, 174, 199, 208, 232, 242, 248]}, "dispersion_cm-1": {"(ζ, 0, 0)": {"ζ = 0": [0, 0, 0, 65, 65, 77, 92, 95, 98, 104, 116, 116, 125, 125, 136, 139, 173, 175, 178, 183, 229, 229, 235, 255], "ζ = 3/8*": [31, 36, 60, 65, 72, 76, 80, 83, 97, 102, 110, 119, 120, 127, 138, 141, 168, 172, 175, 196, 215, 231, 245, 247], "ζ = 3/4*": [32, 38, 52, 65, 68, 73, 79, 87, 101, 105, 113, 118, 119, 128, 136, 140, 169, 170, 175, 191, 205, 232, 236, 255], "ζ = 9/8*": [22, 31, 38, 66, 67, 74, 88, 91, 99, 100, 116, 119, 121, 124, 135, 139, 170, 174, 176, 186, 191, 230, 231, 264], "ζ = 3/2": [37, 50, 50, 70, 78, 82, 83, 84, 90, 94, 106, 120, 120, 126, 140, 141, 166, 170, 174, 199, 208, 232, 242, 248]}, "(ζ, ζ, 0)": {"ζ = 0": [0, 0, 0, 65, 65, 77, 92, 95, 98, 104, 116, 116, 125, 125, 136, 139, 173, 175, 178, 183, 229, 229, 235, 255], "ζ = 1/6*": [23, 32, 53, 66, 66, 76, 80, 86, 99, 108, 111, 117, 118, 127, 136, 143, 170, 173, 176, 193, 214, 232, 242, 250], "ζ = 1/4*": [37, 47, 61, 63, 65, 78, 79, 85, 90, 108, 110, 112, 115, 133, 138, 146, 170, 172, 175, 197, 206, 233, 238, 253], "ζ = 1/3*": [49, 51, 63, 66, 68, 70, 77, 79, 97, 106, 108, 111, 112, 137, 138, 148, 171, 172, 173, 198, 200, 232, 237, 254], "ζ = 1/2": [37, 50, 50, 70, 78, 82, 83, 84, 90, 94, 106, 120, 120, 126, 140, 141, 166, 170, 174, 199, 208, 232, 242, 248]}, "(0, 0, ζ)": {"ζ = 0": [0, 0, 0, 65, 65, 77, 92, 95, 98, 98, 116, 116, 125, 125, 136, 136, 173, 175, 178, 183, 183, 229, 229, 265], "ζ = 3/8*": [8, 8, 16, 65, 65, 77, 92, 95, 98, 98, 116, 116, 125, 125, 136, 136, 173, 175, 177, 183, 183, 229, 229, 265], "ζ = 3/4*": [14, 14, 31, 65, 65, 75, 92, 94, 97, 97, 117, 117, 124, 124, 136, 136, 171, 175, 177, 182, 182, 229, 229, 267], "ζ = 9/8*": [19, 19, 41, 66, 66, 74, 91, 94, 96, 96, 117, 117, 124, 124, 137, 137, 170, 176, 177, 182, 182, 229, 229, 268], "ζ = 3/2": [21, 21, 45, 66, 66, 74, 91, 94, 96, 96, 117, 117, 124, 124, 137, 137, 169, 176, 176, 181, 181, 229, 229, 269]}}, "density_of_states": {"bin_width_cm-1": 20, "percent_of_modes": [1, 4, 7, 15, 10, 16, 10, 4, 12, 5, 4, 7, 5, 0]}, "mean_frequency_cm-1": 129, "mean_frequency_by_element_cm-1": {"Fe": 174, "Br": 114}, "debye_temperature_of_the_mean_frequency_K": 248, "widest_gap_cm-1": 18, "branch_groups": [{"branches": 16, "range_cm-1": [0, 148], "kinetic_energy_percent": {"Br": 87, "Fe": 13}}, {"branches": 8, "range_cm-1": [166, 269], "kinetic_energy_percent": {"Br": 50, "Fe": 50}}], "zero_point_energy_meV_per_atom": 24.0, "vibrational_free_energy_meV_per_atom": {"50 K": 23, "100 K": 17, "200 K": -9, "298 K": -46, "600 K": -202, "1000 K": -470}, "vibrational_entropy_J_per_K_mol_atoms": {"50 K": 6.5, "100 K": 16.7, "200 K": 31.3, "298 K": 40.7, "600 K": 57.7, "1000 K": 70.4}, "isochoric_heat_capacity_J_per_K_mol_atoms": {"50 K": 10.6, "100 K": 18.5, "200 K": 22.9, "298 K": 24.0, "600 K": 24.7, "1000 K": 24.9}, "isochoric_specific_heat_at_298_K_J_per_g_K": 0.325, "mean_on_site_force_constant_N_per_m": {"Fe": 115, "Br": 74}, "rms_displacement_along_one_axis_at_298_K_Å": {"Fe": 0.127, "Br": 0.135}, "rms_displacement_along_one_axis_at_0_K_Å": {"Fe": 0.049, "Br": 0.049}, "rms_displacement_by_axis_at_298_K_Å": {"Fe": {"c": 0.14, "perpendicular to c": 0.119}, "Br": {"c": 0.141, "perpendicular to c": 0.132}}}, "measured": ["Measured: heat capacity 96.9 J/(mol K), or 24.2 J/(K·mol of atoms) (298 K).", "Measured: heat capacity 96.9 J/(mol K) (298 K).", "Measured: standard entropy 173.6 J/(mol K) (298 K).", "Measured: standard entropy 176 J/(mol K) (trigonal, 298 K)."], "structure": {"cell": {"a": 6.43, "c": 18.416}, "sites": [["Fe", "6c", 0, 0, 0.1664], ["Br", "18f", 0.0009, 0.3529, 0.4202]], "relaxed_in": "r²SCAN+U+rVV10 (U = 2.5 eV on Fe)", "starting_structure": "a calculated one from the Materials Project"}, "ground_state": {"method": "r²SCAN+U+rVV10", "program": "dft", "energy_above_hull_meV_per_atom": 0, "magnetic_order": "antiferromagnetic"}, "notes_on_the_results": {"notes": ["The zone's boundary is listed only where a wave doubles the cell. The softest mode there has 80% of its kinetic energy on Br and 20% on Fe, and moves the atoms mostly perpendicular to c.", "The displacements are rough, since they rest on long waves that slide layers, chains or molecules past one another.", "The forces are those of its calculated antiferromagnetic order at 0 K."]}, "run_times": {"this_property": ["r²SCAN+U+rVV10 single point, 40 runs (spin-polarised): from 14 s (16 atoms, 64 k-points) to 48 s (32 atoms, 32 k-points) on 16 vCPUs (AMD EPYC), summing to 20 min.", "PBEsol+U single point (16 atoms, 25 k-points, spin-polarised): 10 s on 4 vCPUs (AMD EPYC).", "PBEsol+U relaxation, 2 runs (16 atoms, spin-polarised): 9 s (98 k-points, 2 steps) and 13 s (25 k-points, 7 steps) on 16 vCPUs (AMD EPYC).", "PBEsol+U single point with band energies, 2 runs (16 atoms, 98 k-points, spin-polarised): 13 s (bands at 28 k-points) and 16 s (bands at 51 k-points) on 16 vCPUs (AMD EPYC).", "PBEsol+U DFPT permittivity and Born charges with their ground state (16 atoms, 50 k-points, further k-points of its own for the field's response, spin-polarised): 66 s on 16 vCPUs (AMD EPYC).", "phonopy, phonon spectrum and thermal properties from given force constants (8 atoms): 3 s on 4 vCPUs (Intel Xeon).", "phonopy, phonon density of states from given force constants (8 atoms): 2 s on 4 vCPUs (Intel Xeon).", "phonopy, phonon dispersion from given force constants (8 atoms): 1 s on 4 vCPUs (Intel Xeon).", "Together these used 5.8 vCPU-hours."]}}